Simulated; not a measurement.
{"property": "capture of carriers at a defect's level", "host": "silicon", "formula": "Si", "space_group": "Fd-3m", "defect": "Bi on a site of Si next to Te on a site of Si", "symbol": "Bi_Si–Te_Si", "level": "(+1/0)", "series": ["Capture at the levels of Bi_Si–Te_Si in silicon", "Capture at the (+1/0) level of Bi_Si in silicon, alone and with a neighbouring defect", "Capture at the (+1/0) level of Te_Si in silicon, alone and with a neighbouring defect"], "method": "Every value is calculated by DFT, and not measured, in our plane-wave PAW DFT code. Each is under its method's name: the screened hybrid HSE06; DD-r²SCAN, which is r²SCAN with a share of 1/ε∞ = 0.089 of unscreened exact exchange; the middle-range hybrid HISS; or plain r²SCAN, whose gap is too narrow. The cell has 216 sites, on r²SCAN's lattice, with a shifted 2×2×2 k-mesh and smooth cutoffs centred on 300 eV (HSE06 and HISS) and 330 eV (DD-r²SCAN and r²SCAN). Each charge's start came from a search of many sites, shapes and spins in r²SCAN and HSE06, on an earlier build. HSE06 relaxed those starts. To find two states that a downhill path joins, one charge's structure is then given the other charge and relaxed. Each method relaxed both states at those spins, and followed each along the line through the minima, with closed shells kept unpolarised. Lower electronic states were searched for at both minima's structures, and not at the other points. The points take a looser SCF tolerance than the default, which moved a test's energy by under 0.2 meV. Where the carrier leaves its orbital on the defect, the difference of the two curves is extended as a straight line. Levels have Kumagai and Oba's correction (Phys. Rev. B 89, 195205), and count from that method's own band edges. Cross-sections follow Alkauskas, Yan and Van de Walle (Phys. Rev. B 90, 075202), on each method's anharmonic curves. All take HSE06's electron–phonon coupling with the bands within 26 meV of the edge, uncorrected for the cell's charge, and a point charge's Sommerfeld factor at HSE06's harmonic mean mass. That analysis is by our own code. There is no spin–orbit coupling, dispersion term, vibrational entropy or narrowing of the gap by vibrations.", "lab_check": {"result": "This kind missed most of the marks that were set before it was compared with measurements. Only its levels passed. The figures are HSE06's, mostly for Si, Ge and GaN, and no gate oxide or silicon nitride was checked.", "levels": "Passed in HSE06 and DD-r²SCAN, and missed in the other two. 55 of 57 were found, and missed by 0.13 eV on average (10% of the gap), and by up to 0.67. DD-r²SCAN's missed by 0.13, HISS's by 0.18 and r²SCAN's by 0.28. Differences within a host missed by 0.14 eV, which is 90% of their mean size, though those over 0.2 eV had the right sign in 93% of pairs. The only three in oxides (Ga₂O₃ and ZnO) were all about 0.4 eV too shallow (34 to 71% of their depth). HSE06's gaps of GaN and AlN are 8% too narrow, and the other hybrids' 5 to 16% too wide. Oxides' gaps may be further off.", "relaxation_energies": "Missed. 20 were too large by 0.17 eV on average (53% of the measured mean), as an offset and not a factor, and the other hybrids' were larger still. In GaN about 0.07 eV of that comes from how the measured ones are defined. Changes within a host were good to 28%, and those over 0.1 eV had the right sign in 96% of pairs. Ten phonon energies were 37% too low, largely as they leave out the ions beyond the cell.", "light": "Missed. All 16 energies were too low, by 0.45 eV on average (17%; DD-r²SCAN's missed by 12% and HISS's by 11%) and by up to 1.3 in ZnO, though changes over 0.2 eV within a host all had the right sign. Ten widths in GaN were within 11% on average, but their order was unreliable.", "cross_sections": "Missed badly. 30 of 44 got a value. The 16 that release under three times their relaxation energy were off by a median factor of 10, and by up to 10⁵. The other 14 were off by a median factor of about 6,000, and by up to 10¹⁰ or more, nearly all too low, as were all 7 at attractive centres.", "barriers": "Missed. The cross-sections' own had a value for only 11, which missed by 0.02 eV on average, or as much as their size. Of the 16 classical barriers on the curves, 8 were under 0.1 eV, and the rest were 0.12 to 2.3 eV. So a high barrier or a small cross-section here doesn't show that the real capture is slow."}, "known_error": "A random sample, of 69 levels of 25 defects, was repeated in HSE06 in a cell about twice as large, at one k-point. In gaps over 2 eV the levels moved by 0.3% of the gap on average, the relaxation energies by 1.5% of their mean and the barriers by 5% of theirs. In narrower gaps those were 1.3%, 7% and 27%, the last mostly in a few cases. Cross-sections typically moved under twofold, but at worst by over 10⁵ (in Ge). By the later, fuller set of those repeats, about one in nine distances between the minima, and one in seven Huang–Rhys factors, moved by 10% or more. Searching 26 crossings in all coordinates changed their barriers by about 20% of their mean, and lowered 5 by over 0.1 eV. In a small cell, VASP's HSE06 repeated 172 sums of the two relaxation energies to 0.3% of their mean in the wider gaps, and to 0.5% in the narrower. In one more it ended in another electronic state, and was 55% higher. A barrier that rests on an extended curve is rough. Searching 61 defects again, with three times the random moves, found a lower state at 7 of their 183 stable charges (4%).", "definitions": "Q is the mass-weighted distance along the straight line from the higher charge's minimum (x = 0) to the lower's (x = 1). A charge's relaxation energy is its energy at the other's structure above its own minimum. Its phonon energy is from the cell's curvature along Q about that minimum, and its Huang–Rhys factor counts the phonons in its relaxation. A barrier on the curves is the least classical energy at which the two states meet, with the carrier at its band's edge. Tunnelling or a crossing off the line can make a real activation energy far lower, and a repulsive centre's field adds to it. Marcus's is (released − λ)²/4λ, for the mean relaxation energy λ, where the two are within twofold. A capture is inverted if it releases more than the final charge's relaxation energy. Light's energies are vertical ones, between the level and that band's edge. They're given where they lie in the gap and both charges keep the carrier on the defect, and don't show that it glows. A width is at half height, for a Gaussian. It takes one vibration along the line for all those in the cell, and so is narrower than they would give wherever soft and stiff ones both take part. A cross-section is for direct capture by many phonons alone, into one final structure, and is the coefficient over √(3kT/m), with the density-of-states mass. It leaves out capture through excited or hydrogen-like states, other vibrations, Auger capture and light, so a real one can be far larger. The carrier is taken to be in its band, though many oxides trap holes by themselves. A host's atom between the sites, with an empty site beside it, has sometimes just swung aside by about 1 Å, with its bonds whole. A small v is a vacancy.", "notes_with_values_in_HSE06_unless_they_name_another_method": ["Some of these results are doubtful; see the notes after them."], "band_gap_eV": {"HSE06": 1.14, "DD-r²SCAN": 1.15, "HISS": 1.42, "r²SCAN": 0.77}, "level_above_valence_band_eV": {"HSE06": 1.06, "DD-r²SCAN": 0.99, "HISS": 1.34, "r²SCAN": 0.7}, "distance_between_the_minima_u½Å": {"HSE06": 0.77, "DD-r²SCAN": 0.8, "HISS": 0.73, "r²SCAN": 0.73}, "longest_move_of_an_atom_Å": {"HSE06": 0.05, "DD-r²SCAN": 0.05, "HISS": 0.05, "r²SCAN": 0.05}, "states": [{"charge": 1, "net_spin_μB": 0, "structure_in_HSE06": "One Bi lies on a 4-fold site of Si, with 3 Si at 2.62 Å and 1 Te at 3.25 Å. One Te lies between the sites, with 6 Si at 2.55 to 3.15 Å and 1 Bi at 3.25 Å. A 4-fold site of Si is empty, 2.14 Å from the Bi and 1.11 Å from the Te. Those two atoms are 3.25 Å apart.", "relaxation_energy_eV": {"HSE06": 0.04, "DD-r²SCAN": 0.04, "HISS": 0.04, "r²SCAN": 0.03}, "phonon_energy_meV": {"HSE06": 23, "DD-r²SCAN": 23, "HISS": 24, "r²SCAN": 22}, "Huang_Rhys_factor": {"HSE06": 1.6, "DD-r²SCAN": 1.8, "HISS": 1.5, "r²SCAN": 1.4}}, {"charge": 0, "net_spin_μB": 1, "structure_in_HSE06": "One Bi lies on a 4-fold site of Si, with 3 Si at 2.62 Å and 1 Te at 3.21 Å. One Te lies between the sites, with 6 Si at 2.58 to 3.18 Å and 1 Bi at 3.21 Å. A 4-fold site of Si is empty, 2.15 Å from the Bi and 1.06 Å from the Te. Those two atoms are 3.21 Å apart.", "relaxation_energy_eV": {"HSE06": 0.03, "DD-r²SCAN": 0.04, "HISS": 0.03, "r²SCAN": 0.03}, "phonon_energy_meV": {"HSE06": 21, "DD-r²SCAN": 22, "HISS": 22, "r²SCAN": 21}, "Huang_Rhys_factor": {"HSE06": 1.5, "DD-r²SCAN": 1.6, "HISS": 1.4, "r²SCAN": 1.3}}], "electron_capture": {"reaction": "Bi_Si–Te_Si(+1) + e⁻ → Bi_Si–Te_Si(0)", "centre": "attractive", "energy_released_eV": {"HSE06": 0.08, "DD-r²SCAN": 0.16, "HISS": 0.07, "r²SCAN": 0.07}, "barrier_rests_on_an_extended_curve_in": "HSE06, DD-r²SCAN, HISS and r²SCAN", "barrier_on_the_curves_eV": {"HSE06": 0.03, "DD-r²SCAN": 0.12, "HISS": 0.02, "r²SCAN": 0.02}, "Marcus's_barrier_eV": {"HSE06": 0.02, "DD-r²SCAN": 0.09, "HISS": 0.01, "r²SCAN": 0.01}, "emitted_light_eV": {"HSE06": 0.05, "DD-r²SCAN": 0.12}, "its_width_at_0_K_eV": {"DD-r²SCAN": 0.06}, "absorbed_light_that_frees_the_carrier_eV": {"HSE06": 0.12, "DD-r²SCAN": 0.2, "HISS": 0.11, "r²SCAN": 0.1}, "doubts_on_the_cross_section": "A value over 1.3e-13 cm² passes what s-wave scattering allows at 300 K, so it only shows that the capture is very fast.", "direct_multiphonon_cross_section_at_300_K_cm²": {"HSE06": 2.8e-13, "DD-r²SCAN": 4.5e-14, "HISS": 2.7e-13, "r²SCAN": 3e-13}, "its_range_among_the_hybrids_in_decades": 0.8, "in_HSE06": {"coupling_eV_per_u½Å": 0.05, "coupling_taken_at": "Bi_Si–Te_Si(0)", "Sommerfeld_factor_at_300_K": 7.4, "coefficient_at_300_K_cm³_per_s": 5.8e-06, "cross_section_cm²": {"150 K": 4.2e-13, "450 K": 2.1e-13}, "its_activation_energy_near_300_K_eV": -0.02}}, "hole_capture": {"reaction": "Bi_Si–Te_Si(0) + h⁺ → Bi_Si–Te_Si(+1)", "centre": "neutral", "energy_released_eV": {"HSE06": 1.06, "DD-r²SCAN": 0.99, "HISS": 1.34, "r²SCAN": 0.7}, "barrier_rests_on_an_extended_curve_in": "HSE06, DD-r²SCAN, HISS and r²SCAN", "barrier_on_the_curves_eV": {"HSE06": "over 2.5", "DD-r²SCAN": "over 2.5", "HISS": "over 2.5", "r²SCAN": "over 2.5"}, "Marcus's_barrier_eV": {"HSE06": "over 2.5", "DD-r²SCAN": "over 2.5", "HISS": "over 2.5", "r²SCAN": "over 2.5"}, "emitted_light_eV": {"HSE06": 1.02, "DD-r²SCAN": 0.95, "HISS": 1.31, "r²SCAN": 0.67}, "its_width_at_0_K_eV": {"HSE06": 0.07, "DD-r²SCAN": 0.07, "HISS": 0.07, "r²SCAN": 0.06}, "absorbed_light_that_frees_the_carrier_eV": {"HSE06": 1.09, "DD-r²SCAN": 1.03, "HISS": 1.37, "r²SCAN": 0.73}, "doubts_on_the_cross_section": "In HSE06 the capture releases over three times its relaxation energy, where one vibration gives far too little, and other routes usually take over.", "direct_multiphonon_cross_section_at_300_K_cm²": {"HSE06": "under 1e-24", "DD-r²SCAN": "under 1e-24", "HISS": "under 1e-24", "r²SCAN": "under 1e-24"}, "in_HSE06": {"coupling_eV_per_u½Å": 0.001, "coupling_taken_at": "Bi_Si–Te_Si(+1)", "Sommerfeld_factor_at_300_K": 1.0}}, "agreement_between_methods": {"the_level_lies": {"in the gap's upper half": "HSE06, DD-r²SCAN, HISS and r²SCAN"}, "the_lower_barrier_on_the_curves_is": {"the electron's": "HSE06, DD-r²SCAN, HISS and r²SCAN"}, "the_electron's_capture_is": {"inverted": "HSE06, DD-r²SCAN, HISS and r²SCAN"}, "the_hole's_capture_is": {"inverted": "HSE06, DD-r²SCAN, HISS and r²SCAN"}, "range_of_λ_among_the_hybrids_as_percent_of_its_mean": 14}, "atoms_in_HSE06": {"orbital_that_takes_the_carrier": "By Löwdin's projections at x = 0.5 and one k-point, which can make like atoms differ, it has 9% on Si2 (mostly p), 9% on Si1 (mostly p), 8% on Si3 (mostly p) and 7% on Te1 (mostly s), and 25% on the half of the atoms that is furthest from the defect.", "bonds_and_near_distances_that_change_most_Å_from_+1_to_0": ["Bi1–Te1 3.253 → 3.209", "Si2–Te1 2.548 → 2.580", "Si1–Te1 2.547 → 2.580", "Si3–Te1 2.547 → 2.579", "Si8–Si3 2.358 → 2.343", "Si7–Si2 2.358 → 2.343"], "columns": "atom | place at x = 0, in Å from the defect's middle | move to x = 1, in Å | moments at x = 0 and 1, in μB", "nearest_atoms": ["Bi1 | 1.04 -1.04 -1.04 | 0.01 -0.01 -0.01 | 0.00 0.01", "Te1 | -0.84 0.84 0.84 | 0.03 -0.03 -0.03 | 0.00 0.05", "Si1 | 1.35 1.76 1.76 | 0.02 0.02 0.02 | 0.00 0.08", "Si2 | -1.76 -1.35 1.76 | -0.03 -0.02 0.03 | 0.00 0.08", "Si3 | -1.76 1.76 -1.35 | -0.02 0.02 -0.02 | 0.00 0.08", "Si4 | 2.65 0.26 -2.65 | 0.00 0.00 0.00 | 0.00 0.00", "Si5 | -0.26 -2.65 -2.65 | 0.00 0.00 0.00 | 0.00 0.00", "Si6 | 2.65 -2.65 0.26 | 0.00 0.00 0.00 | 0.00 0.00", "Si7 | -3.02 0.19 3.02 | 0.01 0.00 -0.01 | 0.00 0.01", "Si8 | -3.02 3.02 0.19 | 0.01 -0.01 0.00 | 0.00 0.01"]}, "curves_in_HSE06": {"columns": "x | Q in u½Å | the cell's energy in eV above its own minimum, of Bi_Si–Te_Si(+1) | of Bi_Si–Te_Si(0). Brackets mark a point that the curve leaves out, as one charge's electrons are changing their state there or before it, and a dash one that wasn't obtained.", "points": ["-8.73 | -6.72 | 2.573 | –", "-6.30 | -4.84 | 1.386 | –", "-4.08 | -3.14 | 0.595 | (0.729)", "-1.97 | -1.51 | 0.140 | (0.262)", "0.00 | 0.00 | 0.000 | 0.031", "0.25 | 0.19 | 0.002 | 0.017", "0.50 | 0.38 | 0.009 | 0.008", "0.75 | 0.58 | 0.020 | 0.002", "1.00 | 0.77 | 0.036 | 0.000", "3.11 | 2.40 | 0.346 | 0.145", "5.29 | 4.07 | 0.975 | 0.600", "7.56 | 5.81 | (1.908) | 1.381", "10.14 | 7.80 | (2.761) | 2.304"]}, "host_crystal": {"primitive_cell_Å": ["0.0000 2.7221 -2.7221", "-2.7221 -2.7221 0.0000", "0.0000 2.7221 2.7221"], "supercell_matrix": [[-3, -6, -3], [-3, 0, 3], [-3, 0, -3]], "nearest_image_Å": 16.3, "means_over_directions_in_HSE06": {"optical_permittivity": 11.22, "static_permittivity": 11.2}, "masses_of_one_band_and_valley_in_HSE06": {"electron": {"density_of_states": 0.32, "harmonic_mean": 0.26}, "hole": {"density_of_states": 0.57, "harmonic_mean": 0.22}}}, "notes_on_the_results": {"notes_with_values_in_HSE06_unless_they_name_another_method": ["In Bi_Si–Te_Si(+1), Te has left its site.", "In Bi_Si–Te_Si(0), Te has left its site.", "In HSE06, HISS and r²SCAN the carrier's orbital reaches across much of the cell, so its values may depend on the cell's size."]}, "run_times": ["HSE06 relaxation and search for lower electronic states in our DFT code, 3 runs (216 atoms): 28 to 49 s each on one H100.", "HSE06 in our DFT code: both charges' relaxations, the points of both curves, and the searches for lower electronic states (216 atoms): 273 s on one H100.", "HSE06 relaxation of the perfect supercell, and band edges in the primitive cell, in our DFT code (216 atoms): 23 s on one H200.", "HSE06 electron–phonon couplings with the band edges in our DFT code (216 atoms): 263 s on one H100.", "DD-r²SCAN in our DFT code: both charges' relaxations, the points of both curves, and the searches for lower electronic states (216 atoms): 416 s on one H100.", "DD-r²SCAN relaxation of the perfect supercell, and band edges in the primitive cell, in our DFT code (216 atoms): 18 s on one H200.", "HISS in our DFT code: both charges' relaxations, the points of both curves, and the searches for lower electronic states (216 atoms): 338 s on one H100.", "HISS relaxation of the perfect supercell, and band edges in the primitive cell, in our DFT code (216 atoms): 29 s on one H100.", "r²SCAN in our DFT code: both charges' relaxations, the points of both curves, and the searches for lower electronic states (216 atoms): 2,252 s on 32 vCPUs (AMD EPYC 9755).", "r²SCAN relaxation of the perfect supercell, and band edges in the primitive cell, in our DFT code (216 atoms): 31 s on 32 vCPUs (AMD EPYC)."]}